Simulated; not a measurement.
{"formula": "ScOF", "space_group": "Pbca", "property": "Bader charges", "method": {"name": "r²SCAN, with Bader's analysis of the density", "program": "our DFT code", "known_error": "In our tests on over 100 crystals, our DFT code's and VASP's mean charges of an element differed by 0.01 e in the median, and by about 0.3 e at most, in perchlorates, where our DFT code's match a calculation with all the electrons."}, "notes": ["A Bader charge is not an oxidation state: in a salt it's usually smaller, and in an alloy it also counts how the atoms share the space.", "Our own script averages the atoms' charges, and gives any maximum of the density on a bond between two like atoms of a non-metal or metalloid to those atoms.", "The remaining notes are on the crystal's structure and ground state.", "The gap in r²SCAN is typically 20 to 30% too narrow, by our tests."], "caution": "The crystal's structure or ground state is in some doubt; see the notes after the results.", "values": {"mean_charges_e": {"Sc": 2.15, "O": -1.35, "F": -0.8}, "mean_basin_volumes_Å3": {"Sc": 8.3, "O": 13.0, "F": 12.2}}, "structure": {"cell": {"a": 5.309, "b": 10.119, "c": 10.003}, "sites": [["Sc", "8c", 0.1366, 0.0353, 0.1381], ["Sc", "8c", 0.1552, 0.236, 0.3905], ["O", "8c", 0.0911, 0.6267, 0.5062], ["O", "8c", 0.0997, 0.6532, 0.243], ["F", "8c", 0.103, 0.6192, 0.9911], ["F", "8c", 0.1409, 0.0949, 0.7635]], "relaxed_in": "r²SCAN", "starting_structure": "a calculated one from the Open Quantum Materials Database"}, "ground_state": {"method": "r²SCAN", "program": "our DFT code", "energy_above_hull_meV_per_atom": 27, "magnetic_order": "none"}, "notes_on_the_results": {"notes": ["The remaining notes are on the crystal's structure and ground state.", "The crystal lies 27 meV per atom above another structure of this formula, one from the Materials Project in space group P2_1/c."]}, "run_times": {"this_property": ["Our DFT code, r²SCAN single point with Bader charges (48 atoms, 72 k-points): 28 s on 16 vCPUs (Intel Xeon)."]}}